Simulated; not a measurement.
{"formula": "C5H8ClNO3", "space_group": "P2_12_12_1", "property": "spin–orbit splittings at the band edges", "method": {"name": "r²SCAN with spin–orbit coupling", "program": "dft", "known_error": "In our tests on 11 semiconductors with no atom heavier than tellurium, r²SCAN's split-off energies were typically 5% under the measured ones (in Carrier and Wei, arXiv:cond-mat/0403409), while its gaps are usually too narrow, and its spin splittings have had only one test against measurement (Sakano et al., arXiv:1205.3005)."}, "notes": ["The bands, and so the gap, were made self-consistent with spin–orbit coupling, with no atom moved.", "Coordinates of k are in the reciprocal axes of the conventional cell.", "The remaining notes are on the crystal's structure and ground state.", "In a crystal of molecules, the gap in r²SCAN+rVV10 was typically 35 to 45% narrower than by G₀W₀ in our tests."], "values": {"r²SCAN_gap_without_the_coupling_eV": 4.81, "r²SCAN_gap_with_the_coupling_eV": 4.81, "valence_top_at": "Γ", "conduction_bottom_at": "zone-boundary point k = (0.5, 0, 0)", "valence_spin_splitting_meV": 0, "valence_spin_splitting_coefficient_α_eV_Å": "under 0.05", "conduction_spin_splitting_meV": 0}, "structure": {"cell": {"a": 5.374, "b": 11.305, "c": 11.63}, "sites": [["C", "4a", 0.0782, 0.2301, 0.1912], ["C", "4a", 0.1924, 0.693, 0.7039], ["C", "4a", 0.1816, 0.8507, 0.0222], ["C", "4a", 0.2423, 0.0234, 0.4982], ["C", "4a", 0.256, 0.9469, 0.6054], ["H", "4a", -0.0102, 0.851, 0.0527], ["H", "4a", 0.0277, 0.1707, 0.019], ["H", "4a", 0.0831, 0.7872, 0.3221], ["H", "4a", 0.0485, 0.1821, 0.2716], ["H", "4a", 0.0581, 0.5678, 0.7989], ["H", "4a", 0.1502, 0.0155, 0.9285], ["H", "4a", 0.1928, 0.7978, 0.9441], ["H", "4a", 0.2013, 0.1892, 0.5881], ["O", "4a", 0.0166, 0.6949, 0.6375], ["O", "4a", 0.146, 0.9733, 0.6958], ["O", "4a", 0.2066, 0.6244, 0.7945], ["N", "4a", 0.0995, 0.1483, 0.0971], ["Cl", "4a", 0.0776, 0.5175, 0.0526]], "relaxed_in": "r²SCAN+rVV10", "starting_structure": "a measured one from the Crystallography Open Database"}, "ground_state": {"method": "r²SCAN+rVV10", "program": "dft", "energy_above_hull_meV_per_atom": 190, "magnetic_order": "none"}, "notes_on_the_results": {"notes": ["Without the coupling, neither edge is a threefold level that lies clear of the other bands, so no split-off energy is given.", "Spins at the valence edge: the band's two branches lie within 1 meV of each other. Near Γ they have no splitting that is linear in k, or one with a coefficient under 0.05 eV Å. The fit gives about 0.007, which is too small to be resolved here.", "Spins at the conduction edge: the band's two branches lie within 1 meV of each other. At the zone-boundary point k = (0.5, 0, 0) the level is fourfold, or nearly, so no one linear coefficient describes it.", "The remaining notes are on the crystal's structure and ground state.", "Its volume ends 8% smaller than in the measured structure from which it began. The calculation leaves out thermal and zero-point expansion."]}, "run_times": {"this_property": ["r²SCAN single point (72 atoms, 12 k-points): 34 s on 4 vCPUs (Intel Xeon).", "r²SCAN single point (72 atoms, 72 k-points): 18 s on 16 vCPUs (Intel Xeon).", "r²SCAN single point with band energies, 3 runs (72 atoms, 12 k-points): from 9 s (bands at 6 k-points) to 61 s (bands at 50 k-points) on 16 vCPUs (Intel Xeon), summing to 89 s.", "r²SCAN+SOC single point with band energies (72 atoms, 12 k-points, with a search for the band edges over many further k-points): 8.4 min on 16 vCPUs (Intel Xeon).", "Together these used 2.8 vCPU-hours."]}}